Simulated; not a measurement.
{"formula": "TaNb6Ge", "space_group": "R-3m", "property": "orbital make-up of the electronic states", "method": {"name": "r²SCAN, with Löwdin's projections of the states", "program": "our DFT code", "known_error": "In our tests on 61 crystals, our DFT code and VASP agreed within 0.05 eV on a centre and 1 point on a share nine times in ten, but another choice of orbitals often changes a share by 10 to 60% of itself, and typically moves a centre by 0.1 eV, or by 0.3 for an early metal's d and 0.7 for a metal's p."}, "notes": ["Our DFT code projects the states on free atoms' orbitals, made orthogonal by Löwdin's method, and our own script averages over energy, so counts and shares are approximate.", "A shell's centre is the mean energy of the middle 80% of its filled states, over all its element's atoms, and its marks are the means around their 10% and 90% points. Its count includes its share of the bonds, so a formally empty shell has one too.", "Energies are from the Fermi level, and states are counted down to −17 eV. A shell may have gaps between its marks, so its centre is a mean and needn't be a level. Weight in a distant band can pull a mark far out, and the centre too.", "Densities of states are of both spins, and are converged to about 5%, except beside narrow peaks and in dips. Those at the Fermi level are averaged over about 0.1 eV, so beside a steep edge they take in its tail.", "The rest of the states lies in shells that aren't named, such as most elements' outer s, or in no orbital, as between the atoms. Most metals' empty p shells aren't projected on, so their neighbours' counts and shares take in part of that weight.", "These states are calculated without spin–orbit coupling, which would split Ta 5d."], "values": {"filled_shells": {"Ta 5d": {"electrons_per_atom": 3.9, "centre_eV": -1.65, "lower_mark_eV": -3.2, "upper_mark_eV": -0.3}, "Nb 4d": {"electrons_per_atom": 4.3, "centre_eV": -1.76, "lower_mark_eV": -3.8, "upper_mark_eV": -0.4}, "Ge 4s": {"electrons_per_atom": 1.3, "centre_eV": -9.26, "lower_mark_eV": -9.7, "upper_mark_eV": -4.8}, "Ge 4p": {"electrons_per_atom": 2.9, "centre_eV": -3.41, "lower_mark_eV": -4.8, "upper_mark_eV": -0.9}}, "states_at_the_fermi_level_per_eV_per_atom": 0.76, "mean_states_per_eV_per_atom_in_ranges_from_the_fermi_level": {"−1.5 to 0 eV": 1.35, "−0.3 to 0 eV": 1.05, "0 to 0.3 eV": 0.76, "0 to 1.5 eV": 0.63}, "shares_at_the_fermi_level_percent": {"Nb 4d": 73, "Ta 5d": 12, "Ge 4p": 4, "Ge 4s": 1, "the rest": 10}, "states_at_the_fermi_level_per_eV_per_atom_of_its_element": {"Ta 5d": 0.74, "Nb 4d": 0.74, "Ge 4s": 0.048, "Ge 4p": 0.24}}, "structure": {"cell": {"a": 4.629, "c": 22.765}, "sites": [["Ta", "3a", 0, 0, 0], ["Nb", "6c", 0, 0, 0.1239], ["Nb", "6c", 0, 0, 0.2469], ["Nb", "6c", 0, 0, 0.376], ["Ge", "3b", 0, 0, 0.5]], "relaxed_in": "r²SCAN", "starting_structure": "a calculated one from the Alexandria database"}, "ground_state": {"method": "r²SCAN", "program": "our DFT code", "energy_above_hull_meV_per_atom": 91, "magnetic_order": "none"}, "notes_on_the_results": {"notes": ["Within 1.5 eV of the Fermi level the density of states, per eV and atom and averaged over about 0.1 eV, is highest (1.86) at −1.40 eV. It stays above half of that from −1.73 to −0.08 eV, which reaches beyond those 1.5 eV. Within 1.5 eV of the Fermi level it is lowest (0.48) at +0.50 eV."]}, "run_times": {"this_property": ["Our DFT code, r²SCAN single point with density of states (8 atoms, 9×9×9 k-mesh, 17×17×17 k-mesh for the density of states): 40 s on 16 vCPUs (Intel Xeon)."]}}